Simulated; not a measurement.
{"formula": "GdFe6Ga6", "space_group": "Immm", "property": "electric field gradients and quadrupole couplings", "method": {"name": "r²SCAN", "program": "dft", "known_error": "In our tests on 74 crystals, none a known magnet or with a U, 83 quadrupole couplings lay typically 10% from the measured ones, but small ones can be far off, and in four salts with nearly degenerate d orbitals Fe's Mössbauer splittings were mostly 1.6 to 3 times too large."}, "notes": ["The gradients are for atoms at rest. Vzz is the tensor's principal value of largest size. A coupling is the size of eQVzz/h, for the isotope's tabulated quadrupole moment Q (Stone, IAEA, INDC(NDS)-0833, 2021). A site's number counts its element's sites in the structure's order.", "Spin–orbit coupling is left out, which can move the gradients at and beside Gd. In our tests it moved some heavy elements' by next to nothing, and Bi's in Bi₂Se₃ by over half.", "The gradient at Gd is less sure than the known error says: in our tests on three metals, Gd's was 0.4 to 1.6 times the measured one.", "The gradients are those of the magnetic state, whose order, uneven filling of the orbitals or slight distortion can give a site a gradient or an asymmetry that the structure's symmetry forbids. Where it makes a site's atoms differ, the largest is given. An NQR line leaves out the hyperfine field of that order, which would split it.", "The remaining notes are on the crystal's structure and ground state.", "r²SCAN can give a metal moments that are too large, or that the real one lacks, and can choose the wrong order."], "caution": "Some of these results are doubtful; see the notes after them.", "structure": {"cell": {"a": 5.014, "b": 8.578, "c": 8.64}, "sites": [["Gd", "2a", 0, 0, 0], ["Fe", "4h", 0, 0.2583, 0.5], ["Fe", "8k", 0.25, 0.25, 0.25], ["Ga", "4g", 0, 0.3353, 0], ["Ga", "4i", 0, 0, 0.3466], ["Ga", "4j", 0.5, 0, 0.1901]], "relaxed_in": "r²SCAN", "starting_structure": "a calculated one from the Open Quantum Materials Database"}, "values": {"sites": {"Gd": {"Vzz_1e21_V_per_m2": -7.51, "asymmetry": 0.08, "isotope": "155Gd", "quadrupole_coupling_size_MHz": 230, "highest_NQR_line_MHz": 115}, "Fe1": {"Vzz_1e21_V_per_m2": -6.02, "asymmetry": 0.83}, "Fe2": {"Vzz_1e21_V_per_m2": -5.54, "asymmetry": 0.75}, "Ga1": {"Vzz_1e21_V_per_m2": 5.16, "asymmetry": 0.33, "Vzz_axis": "along b (along its bonds to Ga and Gd)", "isotope": "69Ga", "quadrupole_coupling_size_MHz": 21.3, "highest_NQR_line_MHz": 10.9}, "Ga2": {"Vzz_1e21_V_per_m2": -10.5, "asymmetry": 0.83, "Vzz_axis": "along b", "isotope": "69Ga", "quadrupole_coupling_size_MHz": 43.4, "highest_NQR_line_MHz": 24.0}, "Ga3": {"Vzz_1e21_V_per_m2": -10.9, "asymmetry": 0.66, "Vzz_axis": "along b", "isotope": "69Ga", "quadrupole_coupling_size_MHz": 45.2, "highest_NQR_line_MHz": 24.2}}}, "ground_state": {"method": "r²SCAN", "program": "dft", "energy_above_hull_meV_per_atom": 0, "magnetic_order": "ferrimagnetic"}, "notes_on_the_results": {"notes": ["By Löwdin's projections, Ga1's p orbital along the axis of Vzz holds 0.73 electrons, and the two across it 0.83 each on average; Ga2's p orbital along the axis of Vzz holds 1.00 electrons, and the two across it 0.70 each on average; Ga3's p orbital along the axis of Vzz holds 1.01 electrons, and the two across it 0.74 each on average. These counts move charge from anions to cations, so they compare only between sites with like neighbours, and to about 0.03 electron. In our tests such counts followed large changes of a gradient, but not always those of about 10%.", "At Gd, Fe1 and Fe2, a coarser mesh of k-points may change the gradient by up to a quarter, or by 0.04 × 10²¹ V/m² where it is small.", "Where the asymmetry is near 1, Vzz's sign and axis say little."]}, "run_times": {"this_property": ["r²SCAN single point with electric field gradients, 2 runs (13 atoms, spin-polarised): 41 s (500 k-points) and 1.8 min (1,215 k-points) on 16 vCPUs (AMD EPYC).", "r²SCAN single point (13 atoms, 500 k-points, spin-polarised): 82 s on 16 vCPUs (AMD EPYC).", "Together these used 62 vCPU-minutes."]}}